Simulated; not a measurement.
{"formula": "TbCrO4", "space_group": "I4_122", "property": "phonon spectrum", "method": {"name": "harmonic phonons by finite displacements in r²SCAN+U", "program": "Our DFT code for the forces and phonopy 4.13 for the dynamical matrices, with our own scripts for the force constants, their interpolation and the sums", "known_error": "In our tests of r²SCAN on magnetic insulators, mostly with a U, the highest optical frequency at Γ, without any longitudinal shift, was typically 1% from the measured one and at worst 35% (17 crystals), and the entropy, which lacks the spins' part, up to 22% too low (4). Those tests had phonopy's usual interpolation, and not this one, which hasn't been tested against measurement. It's least sure for the softest sound waves, which it can make too stiff or too soft, and so for the displacements, above all in layers, chains or molecules."}, "notes": ["The force constants are from frozen waves at 4 distinct wavevectors, on a superlattice that is at least 11 Å across.", "The LO–TO splitting is from Born charges and ε∞ found by perturbation theory in our DFT code with PBEsol+U, on the crystal as relaxed in PBEsol+U, with a U of 2.8 eV on Cr, so the longitudinal modes and the highest frequency are less sure than the rest.", "The sums over the modes are given whether or not the crystal survives to each temperature, and leave out anharmonicity, thermal expansion and the spins' part.", "The sums also lack the part of the 4f electrons that are held in the core.", "An instability between the calculated wavevectors could be missed, as could a weak one to a uniform strain.", "The Debye temperature is that of a Debye spectrum with the same mean frequency, and can lie far from the usual one, which rests on the sound waves.", "Wavevectors q are in the reciprocal axes of the conventional cell.", "Our tests of these vibrations against measurement had no crystal with a partly filled 4f shell in the core.", "The remaining notes are on the crystal's structure and ground state.", "Tb is calculated as trivalent, with its 4f electrons held in the core, so their moment and levels are left out. Its PAW file is pslibrary's, regenerated with an added f projector that was set by agreement with VASP.", "Tb's filled 4f level can really lie above the anions' bands, and narrow the gap greatly.", "r²SCAN+U can choose the wrong magnetic order, or give one to a crystal that really has none.", "With a U, an order of the d orbitals can distort a crystal far more than it really does."], "caution": "Some of these results are doubtful; see the notes after them.", "values": {"has_imaginary_modes": false, "highest_frequency_cm-1": 941, "optical_frequencies_at_gamma_cm-1": [87, 113, 113, 125, 156, 156, 177, 178, 178, 203, 246, 249, 249, 259, 275, 275, 300, 300, 320, 379, 385, 385, 405, 434, 444, 760, 760, 794, 797, 814, 856, 856, 897], "frequencies_at_zone_boundary_cm-1": {"q = (0, 0, 1)": [46, 50, 100, 100, 114, 132, 162, 164, 178, 178, 183, 184, 235, 235, 261, 263, 268, 273, 273, 279, 284, 306, 364, 376, 404, 404, 425, 425, 727, 803, 816, 816, 826, 883, 883, 883], "q = (1/2, 0, 1/2)": [68, 97, 107, 116, 122, 135, 138, 160, 169, 171, 189, 191, 230, 248, 250, 256, 271, 278, 292, 296, 319, 324, 346, 358, 385, 404, 423, 463, 752, 772, 798, 804, 835, 838, 877, 941], "q = (1/2, 1/2, 0)": [81, 82, 110, 111, 129, 138, 149, 153, 165, 167, 180, 183, 219, 222, 242, 258, 267, 269, 286, 298, 325, 339, 342, 343, 413, 426, 427, 427, 760, 803, 808, 810, 819, 859, 865, 918]}, "dispersion_cm-1": {"(ζ, 0, 0)": {"ζ = 0": [0, 0, 0, 87, 113, 114, 125, 156, 156, 177, 178, 203, 211, 246, 249, 250, 259, 275, 291, 300, 301, 320, 379, 385, 386, 405, 434, 444, 759, 794, 797, 814, 816, 856, 890, 897], "ζ = 1/2*": [38, 66, 105, 116, 125, 125, 134, 154, 170, 172, 178, 195, 214, 239, 247, 253, 261, 271, 282, 296, 305, 337, 339, 378, 399, 418, 431, 432, 753, 798, 806, 814, 825, 856, 871, 912], "ζ = 1": [46, 50, 100, 100, 114, 132, 162, 164, 178, 178, 183, 184, 235, 235, 261, 263, 268, 273, 273, 279, 284, 306, 364, 376, 404, 404, 425, 425, 727, 803, 816, 816, 826, 883, 883, 883]}, "(ζ, ζ, 0)": {"ζ = 0": [0, 0, 0, 87, 113, 114, 125, 156, 156, 177, 178, 203, 211, 246, 249, 250, 259, 275, 291, 300, 301, 320, 379, 385, 386, 405, 434, 444, 759, 794, 797, 814, 816, 856, 890, 897], "ζ = 1/4*": [48, 60, 84, 107, 115, 120, 129, 158, 163, 173, 176, 203, 208, 240, 246, 251, 259, 282, 284, 306, 306, 319, 364, 370, 394, 418, 432, 440, 760, 795, 800, 811, 833, 858, 863, 914], "ζ = 1/2": [81, 82, 110, 111, 129, 138, 149, 153, 165, 167, 180, 183, 219, 222, 242, 258, 267, 269, 286, 298, 325, 339, 342, 343, 413, 426, 427, 427, 760, 803, 808, 810, 819, 859, 865, 918]}, "(0, 0, ζ)": {"ζ = 0": [0, 0, 0, 87, 113, 113, 125, 156, 156, 178, 178, 178, 246, 249, 249, 259, 275, 275, 299, 300, 300, 320, 379, 385, 385, 422, 434, 444, 759, 759, 794, 814, 856, 856, 896, 897], "ζ = 1/2*": [69, 70, 92, 95, 112, 140, 145, 147, 163, 188, 190, 196, 219, 253, 257, 258, 261, 288, 300, 301, 313, 321, 340, 355, 370, 408, 423, 470, 749, 777, 784, 829, 831, 848, 864, 941], "ζ = 1": [46, 50, 100, 100, 114, 132, 162, 164, 178, 178, 183, 184, 235, 235, 261, 263, 268, 273, 273, 279, 284, 306, 364, 376, 404, 404, 425, 425, 727, 803, 816, 816, 826, 883, 883, 883]}}, "density_of_states": {"bin_width_cm-1": 50, "percent_of_modes": [1, 5, 14, 14, 7, 15, 7, 6, 8, 1, 0, 0, 0, 0, 1, 7, 8, 4, 3]}, "mean_frequency_cm-1": 372, "mean_frequency_by_element_cm-1": {"Tb": 134, "Cr": 404, "O": 423}, "debye_temperature_of_the_mean_frequency_K": 713, "widest_gap_cm-1": 257, "branch_groups": [{"branches": 28, "range_cm-1": [0, 470], "kinetic_energy_percent": {"O": 63, "Tb": 21, "Cr": 16}}, {"branches": 8, "range_cm-1": [727, 941], "kinetic_energy_percent": {"O": 80, "Cr": 20}}], "zero_point_energy_meV_per_atom": 69.1, "vibrational_free_energy_meV_per_atom": {"50 K": 69, "100 K": 67, "200 K": 57, "298 K": 40, "600 K": -50, "1000 K": -223}, "vibrational_entropy_J_per_K_mol_atoms": {"50 K": 1.3, "100 K": 5.3, "200 K": 13.7, "298 K": 20.6, "600 K": 35.3, "1000 K": 47.3}, "isochoric_heat_capacity_J_per_K_mol_atoms": {"50 K": 3.2, "100 K": 8.8, "200 K": 15.4, "298 K": 18.8, "600 K": 22.8, "1000 K": 24.1}, "isochoric_specific_heat_at_298_K_J_per_g_K": 0.41, "mean_on_site_force_constant_N_per_m": {"Tb": 207, "Cr": 733, "O": 232}, "rms_displacement_along_one_axis_at_298_K_Å": {"Tb": 0.068, "Cr": 0.066, "O": 0.095}, "rms_displacement_along_one_axis_at_0_K_Å": {"Tb": 0.031, "Cr": 0.037, "O": 0.061}, "rms_displacement_by_axis_at_298_K_Å": {"Tb": {"c": 0.061, "perpendicular to c": 0.072}, "Cr": {"c": 0.057, "perpendicular to c": 0.071}, "O": {"c": 0.083, "perpendicular to c": 0.101}}}, "structure": {"cell": {"a": 7.14, "c": 6.255}, "sites": [["Tb", "4a", 0, 0, 0], ["Cr", "4b", 0, 0, 0.5], ["O", "16g", 0.005, 0.6822, 0.9235]], "relaxed_in": "r²SCAN+U (U = 1 eV on Cr)", "starting_structure": "a measured one from the Crystallography Open Database"}, "ground_state": {"method": "r²SCAN+U", "program": "our DFT code", "energy_above_hull_meV_per_atom": 0, "magnetic_order_without_4f_moments": "ferromagnetic"}, "notes_on_the_results": {"notes": ["For the interpolation, each force constant, apart from the dipoles' part, which is summed by Ewald's method, is shared among its pair's periodic images, with weights that fall as the seventh power of their distance, and the shares are then adjusted to meet Born and Huang's conditions of rotational invariance and zero stress. That leaves the modes at the superlattice's own wavevectors as they were calculated.", "The optical frequencies at Γ are without the shift of the longitudinal modes, which takes none above the highest.", "The zone's boundary is listed only where a wave doubles the cell. The softest mode there has 64% of its kinetic energy on Tb, 18% on O and 18% on Cr, and moves the atoms mostly perpendicular to c.", "The forces are those of its calculated ferromagnetic order at 0 K.", "Its d or f orbitals are ordered, and how its modes split depends on which of their states the search found.", "The dispersion's lines are in the reciprocal axes of the conventional cell, and run from Γ up to the wave that doubles the primitive cell. A point with * is interpolated, which is least sure for the lowest branches, and can make a real mode imaginary, or an imaginary one real. At ζ = 0 the longitudinal modes have their shift for that direction.", "The remaining notes are on the crystal's structure and ground state.", "The crystal's structure is within 0.1 Å of space group I4_1/amd.", "The crystal's relaxation began in space group I4_1/amd with 12 atoms in the primitive cell, and didn't keep that symmetry.", "In our tests on oxides of tetravalent or pentavalent Cr, so narrow a gap in r²SCAN with a U was typically a quarter of HSE06's. So it may be several times too narrow, though the only one that we could set against measurement was too wide."]}, "run_times": {"this_property": ["Our DFT code, r²SCAN+U single point (12 atoms, 360 k-points, spin-polarised): 54 s on 4 vCPUs (AMD EPYC).", "Our DFT code, r²SCAN+U single point, 43 runs (spin-polarised): from 28 s (12 atoms, 360 k-points) to 1.9 min (24 atoms, 180 k-points) on 16 vCPUs (AMD EPYC), summing to 56 min.", "Our DFT code, PBEsol+U single point, 5 runs (12 atoms, spin-polarised): from 3 s (32 k-points, light settings) to 34 s (256 k-points) on 4 vCPUs (AMD EPYC), summing to 57 s.", "Our DFT code, PBEsol+U search for the lowest filling of the orbitals, 2 runs (12 atoms, 3×3×3 k-mesh, spin-polarised, light settings): 6 to 35 s each on 4 vCPUs (AMD EPYC).", "Our DFT code, PBEsol+U relaxation (12 atoms, 5×5×5 k-mesh, spin-polarised, 8 steps): 1.7 min on 4 vCPUs (AMD EPYC).", "Our DFT code, PBEsol+U relaxation (12 atoms, 256 k-points, spin-polarised, 2 steps): 20 s on 16 vCPUs (AMD EPYC).", "Our DFT code, PBEsol+U single point with band energies (12 atoms, 256 k-points, bands at 97 k-points, spin-polarised): 19 s on 16 vCPUs (AMD EPYC).", "Our DFT code, PBEsol+U single point with band energies (12 atoms, 256 k-points, bands at 36 k-points, spin-polarised): 30 s on 4 vCPUs (AMD EPYC).", "Our DFT code, PBEsol+U DFPT permittivity and Born charges with their ground state (12 atoms, 256 k-points, 256-point k-mesh for the field's response in a reduced basis, 1,152-point k-mesh for the sum of the electric susceptibility, spin-polarised): 5.0 min on 16 vCPUs (AMD EPYC).", "phonopy, phonon spectrum and thermal properties from given force constants (12 atoms): 4 s on 4 vCPUs (AMD EPYC).", "phonopy, phonon spectrum and thermal properties from given force constants (12 atoms): 17 s on 1 vCPU (Intel Xeon).", "phonopy, phonon density of states from given force constants (12 atoms): 8 s on 1 vCPU (Intel Xeon).", "phonopy, phonon dispersion from given force constants (12 atoms): 1 s on 1 vCPU (Intel Xeon).", "Together these used 17 vCPU-hours."]}}